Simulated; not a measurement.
{"formula": "Hg3AsS4Br", "space_group": "P6_3mc", "property": "relaxed structure and ground state", "method": {"name": "AM05", "program": "VASP 6.6.1", "in_general": "The crystal is relaxed with density functional theory in VASP, a plane-wave PAW code, using AM05, a GGA functional, with spin. DFT starts from a learned potential's guess (PET-MAD or PET-OMat) where that lies near the starting structure, and from the starting structure too where the guess goes far. A few collinear magnetic orders are tried wherever a moment survives, and the relaxation keeps the starting symmetry unless such an order lowers it. All this is at 0 K, for perfectly ordered crystals, without zero-point energy, spin–orbit coupling, a Hubbard U or long-range dispersion forces. VASP gives the energies, forces and stresses, and our own optimiser moves the atoms and the cell, with the stress corrected for the finite cutoff."}, "structure": {"cell": {"a": 7.442, "c": 10.073}, "sites": [["Hg", "6c", 0.4977, 0.5023, 0], ["As", "2a", 0, 0, 0.0075], ["S", "2b", "1/3", "2/3", 0.1226], ["S", "6c", 0.1504, 0.8496, 0.3884], ["Br", "2b", "1/3", "2/3", 0.7019]], "relaxed_in": "AM05", "starting_structure": "a measured one from the Crystallography Open Database", "before_relaxation": {"space_group": "P6_3mc", "cell": {"a": 7.43, "c": 9.364}, "sites": [["Hg", "6c", 0.4954, 0.5046, 0], ["As", "2a", 0, 0, 0.018], ["S", "2b", "1/3", "2/3", 0.137], ["S", "6c", 0.1488, 0.8512, 0.3852], ["Br", "2b", "1/3", "2/3", 0.7216]]}}, "values": {"volume_Å3_per_atom": 26.84, "density_g_per_cm3": 6.08, "band_gap_eV": 1.69, "least_direct_gap_eV": 1.76, "magnetic_order": "none"}, "measured": ["Measured at an unlisted temperature: a = 7.430 Å and c = 9.364 Å (Inorganic Chemistry, 2000; COD 4321634). The relaxed volume is 7.9% larger. In the measured cell, the relaxed fractional coordinates put every atom within 0.15 Å of its measured place."], "notes_on_the_results": {"notes": ["Relaxed Hg₃AsS₄Br: space group P6_3mc, 18 atoms in the primitive cell, 26.84 Å³ per atom, 6.08 g/cm³", "Neighbours: Hg has 3 S (1 at 2.45 and 2 at 2.54 Å) and 1 Br at 2.98 Å [HgS₃Br, with angles of 91, 107 and 124°]. As has 3 S at 2.28 Å [AsS₃ trigonal pyramid]. S1 has 3 Hg at 2.45 Å. S2 has 1 As at 2.28 Å and 2 Hg at 2.54 Å. Br has 3 Hg at 2.98 Å. The shortest Hg–Hg distance is 3.67 Å.", "The strongest bonds, judged by their lengths, form layers, and the shortest contact between those is S–S at 3.57 Å.", "Elemental S couldn't be calculated in AM05, so there is no formation energy.", "Magnetism: no moments survive from a start with parallel spins.", "Band gap (AM05): 1.69 eV, indirect, from a point near k = (0.27, 0.18, 0) to Γ. The least direct gap is 1.76 eV, at Γ. Here k is in the reciprocal axes of the conventional cell."]}, "run_times": {"this_calculation": ["The learned potential PET-MAD, first guess at the structure, which DFT may not use (18 atoms): 10 s on 4 vCPUs (AMD EPYC).", "VASP, AM05 single point (18 atoms, 18 k-points, spin-polarised, light settings): 86 s on 32 vCPUs (AMD EPYC).", "The learned potential PET-OMat, finite-difference Hessian to precondition DFT's relaxation, 2 runs (18 atoms): 10 to 12 s each on 4 vCPUs (AMD EPYC).", "VASP, AM05 relaxation, 2 runs (18 atoms): 4.5 min (48 k-points, 3 steps) and 6.7 min (18 k-points, 7 steps) on 32 vCPUs (Intel Xeon).", "VASP, AM05 single point with band energies (18 atoms, 3×3×3 k-mesh, bands at 35 k-points): 2.4 min on 32 vCPUs (Intel Xeon).", "Together these used 8.1 vCPU-hours."]}}